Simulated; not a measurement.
{"formula": "LuAgO2", "space_group": "R-3m", "property": "quasiparticle band gap", "method": {"name": "G₀W₀ from r²SCAN with the DFT code's correction for the incomplete basis and the self-energy's off-diagonal terms, without phonons or spin–orbit coupling, but for the values that name the coupling", "program": "The DFT code, with the basis correction and the off-diagonal terms from", "known_error": "In our tests on 29 compounds of Ag, G₀W₀ from r²SCAN with the basis correction and the self-energy's diagonal alone missed 16 measured band gaps by 0.2 eV on average (by 7% in the median) and by 0.4 at worst, and was too wide in 4 and too narrow in 12. It lay from 0.27 eV below to 0.70 eV above the 13 measured optical gaps, which excitons can lower, and differed from them by 9% in the median. Spin–orbit coupling was included in those tests. This record also has the off-diagonal terms, which usually narrow the gaps of Lu's oxides. With them, we have no test against measurement on like compounds."}, "notes": ["For the gap with spin–orbit coupling, each band edge is moved as the coupling moves it in r²SCAN.", "r²SCAN puts lutetium's filled 4f level too high, so the change that the coupling makes there may be far too large.", "Excitons absorb light below this gap: by some tens of meV in a covalent semiconductor, by up to several tenths of an eV in an oxide, and by 1 to 4 eV where molecular ions or separate groups, such as NO₂⁻ or VO₄³⁻, hold them.", "Coordinates of k are in the reciprocal axes of the conventional cell."], "values": {"band_gap_eV": 4.0, "gap_type": "indirect", "valence_top_at": "zone-boundary point k = (0.5, 0, 0.5)", "conduction_bottom_at": "Γ", "least_direct_gap_eV": 4.92, "least_direct_gap_at": "zone-boundary point k = (0.5, 0, 0.5)", "numerical_error_eV": 0.26, "quasiparticle_weight_at_valence_top": 0.76, "quasiparticle_weight_at_conduction_bottom": 0.79, "gap_between_the_same_states_in_r²SCAN_eV": 2.47, "gap_between_the_same_states_with_bare_exchange_eV": null, "band_gap_with_spin_orbit_eV": 3.95, "least_direct_gap_with_spin_orbit_eV": 4.76}, "structure": {"cell": {"a": 3.4, "c": 18.7}, "sites": [["Ag", "3a", 0, 0, 0], ["Lu", "3b", 0, 0, 0.5], ["O", "6c", 0, 0, 0.1106]], "relaxed_in": "r²SCAN", "starting_structure": "a calculated one from the Materials Project"}, "ground_state": {"method": "r²SCAN", "program": "dft", "energy_above_hull_meV_per_atom": 0, "band_gap_eV": 2.48, "magnetic_order": "none"}, "notes_on_the_results": {"notes": ["On 108 k-points, with the screening and the empty bands cut off at 100 eV, G₀W₀'s gap is an unconverged 3.81 eV between the two states that form the edges with the basis correction, but before the bands mix. Extrapolating the mesh, from 32 and 108 points, changes that by 0.00 eV. The DFT code's own correction for the incomplete basis, taken from two further runs on that finer mesh, one without it and one with it and with the program's own choice of bands and screening cutoff, changes it by +0.23 eV. The self-energy's off-diagonal terms, which let the bands mix, are from one more run on that mesh, and change the gap by −0.04 eV. An edge lies between the mesh's points, where the correction is interpolated. The numerical error is about ±0.26 eV, mostly from the basis. The basis's share of that error isn't measured for this crystal, but is taken as 40% of the correction, and at least 0.25 eV. That of the mixing isn't estimated, and is left out.", "An edge lies at a k-point that only the coarser mesh has, so the gap with bare exchange isn't given.", "Where r²SCAN mixes Lu's filled 4f levels into the valence top, the off-diagonal terms can undo part of that and raise the top, though no second code has checked by how much.", "The weights Z, the gaps between the same states and any remark on the bands' order are for the states before they mix.", "The compact d and f levels of Ag and Lu converge very slowly with the basis in GW, so where they form a band edge, the gap rests on the DFT code's correction for that basis, and may be off by a few tenths of an eV. Its accuracy isn't established for Lu, where the error may be larger.", "The quasiparticle equation is linearised, but for the off-diagonal terms' effect, which is the difference between its roots with and without them. The weights Z are from the runs without the basis correction.", "The DFT code gives the quasiparticle levels and their correction for the basis, and our own scripts extrapolate them in k-points and interpolate them onto a denser mesh of k-points."]}, "run_times": {"this_property": ["G₀W₀@r²SCAN quasiparticle energies with their ground state, 2 runs (4 atoms, 170 bands, 100 eV screening cutoff): 7 s (32 k-points) and 21 s (108 k-points) on 4 vCPUs (Intel Xeon).", "r²SCAN single point with band energies (4 atoms, 196 k-points, bands at 14 k-points): 6 s on 4 vCPUs (Intel Xeon).", "G₀W₀@r²SCAN quasiparticle energies without the basis correction, with their ground state (4 atoms, 108 k-points, 170 bands, 100 eV screening cutoff): 28 s on 4 vCPUs (Intel Xeon).", "G₀W₀@r²SCAN quasiparticle energies with the basis correction, with their ground state (4 atoms, 108 k-points, 137 bands, 101 eV screening cutoff): 28 s on 4 vCPUs (Intel Xeon).", "G₀W₀@r²SCAN quasiparticle energies with the basis correction and off-diagonal terms, with their ground state (4 atoms, 108 k-points, 137 bands, 101 eV screening cutoff): 53 s on 4 vCPUs (Intel Xeon).", "r²SCAN+SOC single point with band energies (4 atoms, 196 k-points, with a search for the band edges over many further k-points): 16 s on 4 vCPUs (Intel Xeon).", "Together these used 11 vCPU-minutes."]}}